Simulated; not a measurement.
{"formula": "SrY8", "space_group": "Fmmm", "property": "magnetic moments under pressure", "method": {"name": "r²SCAN, from cells of slightly less and more volume with the shape and atoms relaxed, at 0 K", "program": "dft", "known_error": "In our tests of r²SCAN on three strongly magnetic metals, the net moment's fall with pressure was within 12% of the measured one in two of them, but three times too small in YFe₂, and in 29 crystals whose d ln m/d ln V was 1 or more, another meta-GGA found no magnetic order in half, and typically differed by a factor of two in the rest."}, "notes": ["The remaining notes are on the crystal's structure and ground state.", "r²SCAN can give a metal moments that are too large, or that the real one lacks, and can choose the wrong order."], "structure": {"cell": {"a": 5.299, "b": 14.756, "c": 16.218}, "sites": [["Sr", "4a", 0, 0, 0], ["Y", "8h", 0, 0.3254, 0], ["Y", "8i", 0, 0, 0.3242], ["Y", "16m", 0, 0.1719, 0.1688]], "relaxed_in": "r²SCAN", "starting_structure": "a calculated one from the Alexandria database"}, "values": {"log_moment_slope_with_log_volume": 0.52, "hydrostatic_bulk_modulus_GPa": 34.4}, "ground_state": {"method": "r²SCAN", "program": "dft", "energy_above_hull_meV_per_atom": 115, "magnetic_order": "ferromagnetic"}, "notes_on_the_results": {"notes": ["With 2% less and more volume (steps of 0.02 in ln V), and the shape and atoms relaxed, in the same magnetic order, the pressure changes by +0.71 and −0.67 GPa, which is a bulk modulus of 34.4 GPa. Each 1% of volume changes a by 0.31%, b by 0.30% and c by 0.39%.", "The integral of the spin density's size, which is 0.73 μB per atom, changes by −1.12% when squeezed and by +0.97% when stretched, so d ln m/d ln V is 0.52. The net moment changes by +0.027 and −0.030 μB per formula unit.", "The remaining notes are on the crystal's structure and ground state.", "The crystal's relaxation began in space group I4/mmm with 9 atoms in the primitive cell, and didn't keep that symmetry."]}, "run_times": {"this_property": ["r²SCAN relaxation in a fixed cell, 8 runs (9 atoms, 320 k-points, spin-polarised): from 41 s (1 step) to 1.7 min (3 steps) on 16 vCPUs (Intel Xeon), summing to 9.3 min."]}}